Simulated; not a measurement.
{"formula": "Cs2LuF5", "space_group": "C2/m", "property": "refractive index and optical absorption", "method": {"name": "r²SCAN by independent particles, moved to HSE06's gap, without excitons, local fields, phonons or spin–orbit coupling", "program": "dft", "known_error": "In our tests on 54 crystals with direct gaps over 1.2 eV, it missed the refractive index measured below the gap by 3% on average, while Abbe numbers were about a quarter too high, and absorption near the edge was often only half the measured."}, "notes": ["r²SCAN puts lutetium's filled 4f level too high, so it may form the valence top here or mix into it, where a real crystal's doesn't.", "The onsets rest on HSE06's gap, which is too narrow in such halides, and leave out excitons, which lower a real edge and so take back part of that error. In our tests on five, that gap lay from 1.5 eV under the measured edge of absorption to 0.3 above it.", "The remaining notes are on the crystal's structure and ground state.", "r²SCAN puts Lu's filled 4f levels above fluorine's 2p band, so a fluoride's gap can be too narrow in r²SCAN. In our tests two Lu fluorides' gaps lay 1.2 to 1.3 eV under those with Y in place of Lu, against 0.2 to 0.3 in HSE06.", "The gap of a halide in r²SCAN is typically 25 to 35% too narrow, by our tests."], "caution": "Some of these results are doubtful; see the notes after them.", "values": {"refractive_index_at_long_wavelengths": 1.49, "electronic_permittivity": 2.21, "refractive_index_at_589_nm": 1.5, "refractive_index_at_589_nm_by_polarisation": {"at 57° from c": 1.49, "along b": 1.5, "at 28° from a": 1.5}, "birefringence_at_long_wavelengths": 0.011, "birefringence_at_589_nm": 0.011, "abbe_number": 98, "onset_of_direct_absorption_at_1_per_μm_eV": 8.84, "onset_above_band_gap_eV": 0.19, "onset_of_direct_absorption_at_10_per_μm_eV": 10.25, "direct_absorption_at_589_nm_per_μm": 0, "efficiency_of_an_ideal_solar_cell_0.5_μm_thick_by_direct_absorption_percent": 0.0}, "structure": {"cell": {"a": 14.814, "b": 6.353, "c": 8.135, "beta": 119.7}, "sites": [["Cs", "4i", 0.0209, 0, 0.7549], ["Cs", "4i", 0.332, 0, 0.7231], ["Lu", "4i", 0.3149, 0, 0.2168], ["F", "4e", 0.25, 0.25, 0], ["F", "4i", 0.1655, 0, 0.1949], ["F", "4i", 0.4398, 0, 0.161], ["F", "8j", 0.1332, 0.2605, 0.5802]], "relaxed_in": "r²SCAN", "starting_structure": "a guess, made by putting other elements into another crystal's structure, and relaxing or resizing it with learned potentials"}, "ground_state": {"method": "r²SCAN", "program": "dft", "energy_above_hull_meV_per_atom": 0, "magnetic_order": "none"}, "notes_on_the_results": {"notes": ["Every transition is moved up by 2.04 eV, which makes the least direct gap 8.65 eV, as in HSE06. That is also its band gap.", "The transition across r²SCAN's least direct gap, at Γ, is weak: its Kane energy 2|p|²/m is 0.31 eV, as a mean over polarisations. The first transition at that point whose mean Kane energy is 1 eV or more lies 1.31 eV higher.", "Some polarisation reaches 1 per μm at 8.80 eV, and at 8.95 eV all of them do, a spread of 0.16 eV. The first polarisation lies at 11° from a and the last at 46° from c, 85° apart.", "Up to 16 eV, the mean ε₂, smoothed by 0.1 eV, has a peak of 2.6 at 12.5 eV.", "Spin–orbit coupling, which is left out, narrows the least direct gap by 0.12 eV, and may move the onsets by as much."]}, "run_times": {"this_property": ["HSE06 single point with band energies (16 atoms, 16 k-points, bands at 3 k-points): 12 s on 16 vCPUs (AMD EPYC).", "r²SCAN single point with independent-particle optics (16 atoms, 60 k-points, 162 bands, k·p interpolation between the k-points): 3.5 min on 4 vCPUs (Intel Xeon).", "r²SCAN single point with independent-particle optics (16 atoms, 60 k-points, 1 k-point for the optics, 56 empty bands): 60 s on 4 vCPUs (Intel Xeon).", "Together these used 21 vCPU-minutes."]}}